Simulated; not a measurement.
{"formula": "RhSnS", "space_group": "P2_1/c", "property": "doping limits", "method": {"name": "r²SCAN supercells of the charged native defects, at one k-point, corrected for their size, and set against HSE06's band edges", "program": "VASP 6.6.1, with our DFT code for the band edges and the permittivity, and pydefect 0.10.1 for the correction", "known_error": "Where two crystals' limits differed by 0.75 eV or more, the one with the lower value had reached the higher measured carrier density in 26 of 26 p-type pairs, mostly against three oxides, and 36 of 47 n-type ones, and in wide gaps the limits can be too hopeful by 0.7 eV or more."}, "notes": ["The limits are from vacancies of Rh, Sn and S; interstitial Rh, Sn and S; the antisites Rh on Sn, Rh on S, Sn on Rh, Sn on S, S on Rh and S on Sn. Net charges are in brackets, with any spin. The elements' usual charges are no guide here, so each is taken with its electrons paired at growing charges of both signs, up to one that is too great for it, and beyond 4 only as far as its ions' full charges lead. Unpaired electrons are tried where one of those states has a level for them. A listed state needn't be the defect's stable one anywhere in the gap, and at a high charge may include carriers that the host traps beside it. A defect that rebuilds its bonds in a way that wasn't calculated may cost less, which would make a limit too hopeful. The supercell has 72 atoms, and its images lie 11.7 Å apart. There, at one mean-value k-point, away from Γ, VASP relaxed 154 defect structures with PBEsol, and then, with r²SCAN, each defect's best at each charge that it held. A relaxation stops, often at its first step in the second functional, once it is predicted to gain under 4 meV more in the first or 8 meV in the second, and that gain is counted. One that runs out of steps may have up to 50 meV left. The size correction (after Kumagai and Oba) uses a static permittivity of 30 to 41 by axis.", "A limit is the Fermi level at which the first of these native defects costs nothing, and says nothing of whether a dopant dissolves or is shallow."], "caution": "The crystal's structure or ground state is in some doubt; see the notes after the results.", "values": {"host_band_gap_eV": 0.55, "p_type_limit_above_valence_band_eV": -0.33, "n_type_limit_below_conduction_band_eV": -0.81, "growth_for_these_limits": "the best for each doping", "are_only_lower_bounds": true}, "structure": {"cell": {"a": 6.234, "b": 6.208, "c": 6.264, "beta": 111.93}, "sites": [["Rh", "4e", 0.2024, 0.0128, 0.1945], ["Sn", "4e", 0.3516, 0.6319, 0.1272], ["S", "4e", 0.1499, 0.1313, 0.8186]], "relaxed_in": "r²SCAN", "starting_structure": "a calculated one from the Alexandria database"}, "ground_state": {"method": "r²SCAN", "program": "our DFT code", "energy_above_hull_meV_per_atom": 0, "magnetic_order": "none"}, "notes_on_the_results": {"notes": ["Aligned by the mean electrostatic potential, HSE06's valence-band top lies 0.22 eV below r²SCAN's, and its conduction-band bottom 0.07 eV above r²SCAN's, whose gap is 0.26 eV with the supercell's settings. These values leave out spin–orbit coupling, which hardly changes the ground state's gap. The chemical potentials are bounded by the crystal's competing phases, calculated in our DFT code with r²SCAN at 0 K. Any lower form of its own formula is ignored.", "p-type limit: −0.33 eV, counted from the valence-band top into the gap, and so inside the band. Only with the Fermi level there would S on Sn (2+) cost nothing. This is in the growth that favours p-type doping most, with chemical potentials, counted from the elements at 0 K, of −0.38 eV for Rh, −0.60 eV for Sn and −0.85 eV for S, in equilibrium with solid RhSn (structure by analogy) and solid Rh₂Sn₃S₃ from Alexandria. The limit depends on how stable solid RhSn and solid Rh₂Sn₃S₃ really are, for which only a predicted structure was used.", "In that growth, with the Fermi level at the valence-band top, the formation energies, in the order in which the donors would pin it, are 0.66 eV for S on Sn (2+), 1.07 eV for Sn on S (2+), 1.94 eV for interstitial Rh (3+), 2.62 eV for interstitial Rh (4+, spin 1/2), 2.83 eV for Sn on Rh (4+, spin 1/2), 2.72 eV for Sn on Rh (3+), 2.74 eV for S on Rh (3+), 3.78 eV for interstitial Sn (4+), 1.91 eV for interstitial Rh (2+, spin 1/2), 3.92 eV for the Sn vacancy (4+), 4.16 eV for interstitial S (4+), 2.39 eV for S on Rh (2+, spin 1/2), 3.66 eV for the Sn vacancy (3+, spin 1/2), 3.67 eV for Rh on S (3+, spin 1), 3.76 eV for interstitial S (3+, spin 1/2), 3.80 eV for interstitial Sn (3+, spin 1/2), 2.57 eV for the S vacancy (2+), 1.37 eV for interstitial Rh (+), 2.81 eV for Sn on Rh (2+, spin 1/2), 3.03 eV for the Sn vacancy (2+), 3.28 eV for interstitial S (2+), 2.00 eV for Rh on Sn (+), 4.07 eV for interstitial Sn (2+), 2.15 eV for S on Rh (+), 2.20 eV for the Rh vacancy (+), 2.25 eV for the S vacancy (+, spin 1/2), 2.88 eV for the Sn vacancy (+, spin 3/2), 2.98 eV for Sn on Rh (+), 3.59 eV for interstitial S (+, spin 1/2) and 3.62 eV for Rh on S (+). Where a defect costs more at a greater charge, by these energies it never takes that charge with the Fermi level in the gap. S on Sn (2+) has 3 Rh at 2.44 to 2.51 Å and 1 S at 2.67 Å, where Sn had 1 S at 2.61 Å and 3 Rh at 2.63 to 2.68 Å.", "n-type limit: −0.81 eV, counted from the conduction-band bottom into the gap, and so inside the band. Only with the Fermi level there would the Sn vacancy (3−, spin 1/2) and Sn on S (2−) cost nothing. This is in the growth that favours n-type doping most, with chemical potentials, counted from the elements at 0 K, of −0.38 eV for Rh, −0.60 eV for Sn and −0.84 eV for S, in equilibrium with solid Rh₂Sn₃S₃ from Alexandria. The limit depends on how stable solid Rh₂Sn₃S₃ really is, for which only a predicted structure was used.", "In that growth, with the Fermi level at the conduction-band bottom, the formation energies, in the order in which the acceptors would pin it, are 2.44 eV for the Sn vacancy (3−, spin 1/2), 1.63 eV for Sn on S (2−), 1.81 eV for the S vacancy (2−), 3.18 eV for Rh on S (3−), 2.31 eV for the Sn vacancy (2−), 3.01 eV for Rh on S (2−, spin 1/2), 1.57 eV for interstitial Rh (−), 5.16 eV for the Rh vacancy (3−), 2.30 eV for the Sn vacancy (−, spin 1/2), 2.38 eV for the Rh vacancy (−), 2.40 eV for Rh on Sn (−, spin 1), 2.55 eV for S on Rh (−) and 2.93 eV for Rh on S (−, spin 1). Where a defect costs more at a greater charge, by these energies it never takes that charge with the Fermi level in the gap. Around the Sn vacancy (3−, spin 1/2), its nearest S (at first 2.61 Å away) moves about 0.1 Å inwards, and its 3 nearest Rh (at first 2.63 to 2.68 Å away) move about 0.1 Å outwards.", "The Rh vacancy (3+), the Rh vacancy (2+), the S vacancy (4+), the S vacancy (3+), Rh on Sn (3+), Rh on Sn (2+), Rh on S (5+), Rh on S (2+), Rh on S (4+), Sn on S (4+), Sn on S (3+), S on Sn (4+) and S on Sn (3+) are left out, since each doesn't hold that charge here, and takes electrons from the valence band or from distant atoms. The Sn vacancy (4−), the S vacancy (4−), the S vacancy (−), the S vacancy (3−), interstitial Rh (3−), interstitial Rh (2−), interstitial Sn (2−), interstitial Sn (−), interstitial S (2−), interstitial S (−), Rh on Sn (3−), Rh on Sn (2−), Sn on Rh (−), Sn on S (4−), Sn on S (−), Sn on S (3−), S on Rh (3−), S on Rh (2−), S on Sn (2−) and S on Sn (−) are left out, since each doesn't hold that charge here, and gives electrons to the conduction band or to distant atoms. The Rh vacancy (2−) is left out, since it gave no energy, so a limit may in truth lie deeper in the gap. Whether a defect holds a charge was tested only in PBEsol or r²SCAN, so a state that is left out might be held with the Fermi level between r²SCAN's band edge and HSE06's. Both limits lie beyond r²SCAN's own band edges, so such a state could pin the Fermi level sooner. A hole or an electron in a wide orbital that is made of a band's own states is taken to move with that band's edge from r²SCAN to HSE06. The formation energies above include that change, which is 0.44 eV for the Sn vacancy (2+), 0.88 eV for the Sn vacancy (4+), 0.88 eV for the Sn vacancy (3+, spin 1/2), 0.22 eV for the Sn vacancy (+, spin 3/2), 0.44 eV for the S vacancy (2+), 0.22 eV for the S vacancy (+, spin 1/2), 0.44 eV for interstitial Rh (4+, spin 1/2), 0.13 eV for interstitial Sn (2+), 0.44 eV for interstitial S (4+), 0.07 eV for interstitial S (+, spin 1/2), 0.22 eV for interstitial S (3+, spin 1/2), 0.44 eV for Rh on S (+), 0.44 eV for Rh on S (3+, spin 1), 0.44 eV for S on Rh (3+), 0.22 eV for S on Rh (2+, spin 1/2), 0.13 eV for the Rh vacancy (−), 0.27 eV for the Rh vacancy (3−), 0.13 eV for the Sn vacancy (2−), 0.20 eV for the Sn vacancy (3−, spin 1/2), 0.13 eV for Rh on Sn (−, spin 1), 0.13 eV for Rh on S (3−), 0.13 eV for Rh on S (2−, spin 1/2), 0.27 eV for Sn on S (2−) and 0.13 eV for S on Rh (−). Far inside a band, a charge state that wasn't calculated can form first. So may one that the defect doesn't hold at the band's edge. Such a limit can therefore be too hopeful, by up to about 1 eV.", "The remaining notes are on the crystal's structure and ground state.", "In r²SCAN, a gap as narrow as this crystal's is often half the real one, or less."]}, "run_times": {"this_property": ["Our DFT code, r²SCAN single point (12 atoms, 40 k-points): 14 s on 4 vCPUs (Intel Xeon Platinum 8175M).", "Our DFT code, HSE06 single point with band energies, 2 runs (12 atoms, 72 k-points): 3.5 min (bands at 5 k-points) and 3.7 min (bands at 7 k-points) on 16 vCPUs.", "Our DFT code, HSE06 single point (12 atoms, 72 k-points): 1.9 min on 16 vCPUs (AMD EPYC).", "Our DFT code, r²SCAN single point with band energies (12 atoms, 90 k-points, bands at 4 k-points): 6 s on 16 vCPUs (AMD EPYC).", "Our DFT code, r²SCAN DFPT Γ-point phonons, permittivity and Born charges with their ground state (12 atoms, 180 k-points, 8×8×8 k-mesh for the density and further k-points of its own for the field's response): 4.0 min on 16 vCPUs (AMD EPYC).", "pydefect, finite-size charge corrections, 208 runs: 2 to 4 s each on 4 vCPUs (AMD EPYC), summing to 8.2 min.", "Its runs, timed or not, include those on the perfect crystal, and any on an element, but not those behind its hull of competing phases."]}}